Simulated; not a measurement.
{"formula": "Sr2Fe2O5", "space_group": "Pbcm", "property": "band gap and magnetic moments under pressure", "method": {"name": "r²SCAN+U (U = 2.5 eV on Fe), from cells of slightly less and more volume with the shape and atoms relaxed, at 0 K", "program": "dft", "known_error": "In our tests of r²SCAN on nine mostly stiff crystals without moments, the gap's dE/d ln V was on average 1.0 eV from the measured one and its dE/dP 7 meV per GPa, though a soft crystal's error per GPa can be many times that, and those tests say nothing of a magnet's slopes."}, "notes": ["The remaining notes are on the crystal's structure and ground state.", "In our tests on oxides, the gap in r²SCAN with a U missed measured ones by 0.5 eV on average, and was about as often too wide as too narrow.", "r²SCAN+U can choose the wrong magnetic order, or give one to a crystal that really has none."], "caution": "Some of these results are doubtful; see the notes after them.", "structure": {"cell": {"a": 5.545, "b": 11.409, "c": 15.475}, "sites": [["Sr", "8e", 0.005, 0.2415, 0.1086], ["Sr", "8e", 0.4937, 0.0084, 0.1087], ["Fe", "4a", 0, 0, 0], ["Fe", "4c", 0.4997, 0.25, 0], ["Fe", "4d", 0.0406, 0.4657, 0.25], ["Fe", "4d", 0.459, 0.7843, 0.25], ["O", "4d", 0.1246, 0.8199, 0.25], ["O", "4d", 0.375, 0.43, 0.25], ["O", "8e", 0.0156, 0.0254, 0.1397], ["O", "8e", 0.2507, 0.1243, 0.5103], ["O", "8e", 0.2493, 0.6256, 0.5065], ["O", "8e", 0.488, 0.2245, 0.1396]], "relaxed_in": "r²SCAN+U (U = 2.5 eV on Fe)", "starting_structure": "a calculated one from the Materials Project"}, "values": {"gap_slope_with_pressure_meV_per_GPa": null, "gap_slope_with_log_volume_eV": null, "least_direct_gap_slope_with_log_volume_eV": null, "log_moment_slope_with_log_volume": 0.08, "hydrostatic_bulk_modulus_GPa": 128}, "ground_state": {"method": "r²SCAN+U", "program": "dft", "energy_above_hull_meV_per_atom": 0, "band_gap_eV": 2.27, "magnetic_order": "ferrimagnetic"}, "notes_on_the_results": {"notes": ["With 2% less and more volume (steps of 0.02 in ln V), and the shape and atoms relaxed, in the same magnetic order, the pressure changes by +2.67 and −2.45 GPa, which is a bulk modulus of 128 GPa. Each 1% of volume changes a by 0.36%, b by 0.35% and c by 0.29%.", "The r²SCAN+U gap changes by −64 meV when squeezed and by +30 meV when stretched. Those make no single slope. The squeezed side alone gives a dE/d ln V of 3.19 eV and the stretched side 1.51, and neither counts as a result.", "The least direct gap changes by −57 meV when squeezed and by +42 meV when stretched. Those make no single slope. The squeezed side alone gives a dE/d ln V of 2.87 eV and the stretched side 2.09, and neither counts as a result.", "The integral of the spin density's size, which is 0.98 μB per atom, changes by −0.18% when squeezed and by +0.16% when stretched, so d ln m/d ln V is 0.08.", "The remaining notes are on the crystal's structure and ground state.", "Its opposed Fe moments are equal, as in an antiferromagnet, and it counts as ferrimagnetic only because no symmetry relates their sites."]}, "run_times": {"this_property": ["r²SCAN+U relaxation in a fixed cell, 6 runs (72 atoms, 48 k-points, spin-polarised): from 78 s (1 step) to 3.1 min (4 steps) on 16 vCPUs (AMD EPYC), summing to 14 min.", "r²SCAN+U single point with band energies, 3 runs (72 atoms, 48 k-points, spin-polarised): from 72 s (bands at 15 k-points) to 1.8 min (bands at 16 k-points) on 16 vCPUs (AMD EPYC), summing to 4.4 min.", "Together these used 5.0 vCPU-hours."]}}